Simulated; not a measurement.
{"formula": "Sr5As2OS", "space_group": "P4/mmm", "property": "refractive index and optical absorption", "method": {"name": "r²SCAN+rVV10 by independent particles, moved to HSE06's gap, without excitons, local fields, phonons or spin–orbit coupling", "program": "dft", "known_error": "In our tests on 54 crystals with direct gaps over 1.2 eV, it missed the refractive index measured below the gap by 3% on average, while Abbe numbers were about a quarter too high, and absorption near the edge was often only half the measured."}, "notes": ["The onsets share the error of HSE06's gap. In our tests on 150 semiconductors to which it gave 1 to 4 eV, HSE06 missed the measured gap by 0.3 eV on average, and was up to about 1 eV too narrow in ionic ones.", "The remaining notes are on the crystal's structure and ground state.", "The gap in r²SCAN+rVV10 is typically 20 to 30% too narrow, by our tests."], "caution": "Some of these results are doubtful; see the notes after them.", "values": {"refractive_index_at_long_wavelengths": 2.46, "electronic_permittivity": 6.06, "refractive_index_at_589_nm": 2.78, "refractive_index_at_589_nm_by_polarisation": {"across c": 2.8, "along c": 2.74}, "birefringence_at_long_wavelengths": 0.028, "birefringence_at_589_nm": 0.064, "abbe_number": null, "onset_of_direct_absorption_at_1_per_μm_eV": 1.84, "onset_above_band_gap_eV": 0.04, "onset_of_direct_absorption_at_10_per_μm_eV": 2.63, "direct_absorption_at_589_nm_per_μm": 2.5, "efficiency_of_an_ideal_solar_cell_0.5_μm_thick_by_direct_absorption_percent": 24.5}, "structure": {"cell": {"a": 4.734, "c": 11.2}, "sites": [["Sr", "1a", 0, 0, 0], ["Sr", "2e", 0, 0.5, 0.5], ["Sr", "2h", 0.5, 0.5, 0.2523], ["As", "2g", 0, 0, 0.2956], ["O", "1d", 0.5, 0.5, 0.5], ["S", "1c", 0.5, 0.5, 0]], "relaxed_in": "r²SCAN+rVV10", "starting_structure": "a calculated one from the Alexandria database"}, "ground_state": {"method": "r²SCAN+rVV10", "program": "dft", "energy_above_hull_meV_per_atom": 66, "magnetic_order": "none"}, "notes_on_the_results": {"notes": ["Every transition is moved up by 0.36 eV, which makes the least direct gap 1.80 eV, as in HSE06. That is also its band gap.", "The transition across r²SCAN+rVV10's least direct gap, at Γ, is allowed: its Kane energy 2|p|²/m is 2.31 eV, as a mean over polarisations (3.5 across c and 0.00 along c). That is summed over the 2 transitions within about 0.03 eV of the lowest.", "Some polarisation reaches 1 per μm at 1.82 eV, and at 2.53 eV all of them do, a spread of 0.71 eV. By axis, it is first reached at 1.82 eV across c and 2.53 eV along c.", "Up to 9 eV, the mean ε₂, smoothed by 0.1 eV, has peaks of 6.9 at 3.6 eV and 8.7 at 5.1 eV.", "Light of 589 nm lies above the direct gap, so the index there is the real part of a complex one, which we haven't tested and which can change fast with the wavelength. The mean index rises by 0.3543 from 656 to 486 nm, for an Abbe number of 5.0, which doesn't count, since the crystal absorbs at or near those wavelengths.", "Sunlight (AM1.5G) offers 19.6 mA/cm² above the band gap of 1.80 eV, of which a film 500 nm thick on a mirror, with no reflection at its front, absorbs 17.7. With only the radiative loss of a perfect absorber with that gap, a film's efficiency would be 24.5%.", "Spin–orbit coupling, which is left out, narrows the band gap by 0.08 eV, and may move the onsets by as much."]}, "run_times": {"this_property": ["HSE06 single point with band energies (9 atoms, 64 k-points, bands at 1 k-point): 15 s on 16 vCPUs (AMD EPYC).", "r²SCAN+rVV10 single point with independent-particle optics (9 atoms, 72 k-points, 117 bands, k·p interpolation between the k-points): 51 s on 4 vCPUs (AMD EPYC).", "r²SCAN+rVV10 single point with independent-particle optics (9 atoms, 72 k-points, 1 k-point for the optics, 40 empty bands): 20 s on 4 vCPUs (AMD EPYC).", "Together these used 8.7 vCPU-minutes."]}}